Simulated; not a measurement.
{"formula": "GaV4S8", "space_group": "F-43m", "property": "each d shell's own U and V, and the gap and moments with them", "method": {"name": "linear response for U and V, starting from the crystal as relaxed in r²SCAN", "program": "dft", "settings": {"element": "V"}, "run_in": "PBEsol+U+V", "as_run": ["The DFT code calculated U and V by linear response in PBEsol, in the ground state's magnetic order and with no atom moved, and repeated that until they were self-consistent."], "by_quantity": ["band gap, spin moment of V: PBEsol with its own U and V"], "in_general": "U, the repulsion within a d shell, and V, that with the ligands' p shells, come from their occupations' response to shifted levels, self-consistently in PBEsol, on the ground state's structure and magnetic order. A U belongs to its functional and orbitals, here the 2+ ions'. Gaps missed measured ones by 0.7 eV on average. A 3d oxide's valence top can be falsely O p, as in LiCoO₂. The DFT code calculates the states, their responses and each U and V. Our own scripts take means, gaps and orbitals' shares from its outputs, and the middle of any V that it gives only as a range.", "caveats": ["The ground state's runs didn't search the filling of the open d or f shell, so a state of lower energy, perhaps with a gap, may have been missed.", "U and V are calculated, but the orbitals on which they act were chosen here partly for giving gaps nearer to some measured ones, perhaps including this crystal's."]}, "notes": ["The DFT code calculated U and V by linear response in PBEsol, in the ground state's magnetic order and with no atom moved, and repeated that until they were self-consistent."], "values": {"mean_U_by_linear_response_in_eV": 5.78, "mean_V_to_the_ligands_by_linear_response_in_eV": 0.49, "band_gap_by_PBEsol+U+V_in_eV": 0.41, "largest_moment_of_an_atom_by_PBEsol+U+V_in_μB": 1.78, "d_share_of_the_valence-band_top_by_PBEsol+U+V_in_%": 13}, "structure": {"cell": {"a": 9.703}, "sites": [["Ga", "4a", 0, 0, 0], ["V", "16e", 0.3938, 0.3938, 0.3938], ["S", "16e", 0.1357, 0.1357, 0.1357], ["S", "16e", 0.6284, 0.6284, 0.6284]], "relaxed_in": "r²SCAN", "starting_structure": "a measured one from the Crystallography Open Database"}, "notes_on_the_results": {"notes": ["U: V 5.78 eV. V: V–S 0.47 to 0.50 eV at 2.30 Å and 0.48 to 0.52 eV at 2.54 Å.", "Raising the d levels of one V atom drives electrons out of its shell at 0.475 per eV with the potential held, and at 0.131 once the other electrons have responded, on average over the V atoms. U is roughly the difference of those two rates' reciprocals.", "Occupations of the natural d orbitals, out of 1: V, 3.41 electrons, majority 0.95, 0.86, 0.39, 0.37, 0.20 and minority 0.23 × 2, 0.06 × 3.", "Band gap: U and V give 0.41 eV, the same U alone gives 0.22 eV, and plain PBEsol gives none.", "Moments within atomic spheres, with U and V, with the same U alone and with neither, in turn: V 1.74, 1.77 and 1.01 μB.", "Within 0.3 eV of the k-mesh's band edges, the valence band is 82% S p and 13% V d, and the conduction band 50% S p and 43% V d. Here d is counted on the 2+ ions' orbitals.", "The valence band's top has the majority spin, by 0.11 eV, and the conduction band's bottom has the majority spin, by 0.67 eV.", "The electrons can settle in more than one state. A run from free atoms, at a first guess of U, ends in a metal 67 meV per atom above the one that was followed."]}, "run_times": {"this_calculation": ["PBEsol+U+V self-consistent Hubbard parameters by DFPT with ground states and bands (13 atoms, 2×2×2 k-mesh, 4-point q-mesh, spin-polarised): 16 min on 16 vCPUs (Intel Xeon)."]}}